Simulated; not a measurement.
{"formula": "Cu2IrGa", "space_group": "F-43m", "property": "optical response and colour of a metal", "method": {"name": "r²SCAN", "program": "dft", "known_error": "In our tests on 21 metals, its reflectance near 633 nm missed the measured one by 4 percentage points in the median, but by 19 to 28 in copper, TiN and AuAl₂, and in an earlier test by 38 in VN."}, "notes": ["The spectrum is that of independent particles, without local fields or spin–orbit coupling. The free electrons' damping isn't calculated, but taken as 0.1 eV. The transitions between bands are smeared by 0.1 eV, and their lifetimes, which would smooth peaks and dips, are left out.", "A reflectance is a flat surface's at normal incidence, and the colour is that of its mirror reflection in daylight. They and ε are means over polarisations. The film is free-standing and has that mean ε, and the sunlight is AM1.5G. The sphere is far smaller than the wavelength, and a value for a range is a mean over photon energy.", "r²SCAN puts the filled d bands of Cu too high, so any transitions from them begin too low, in a true metal by some tenths of an eV.", "The lowest plasmon is taken as the first energy at which ε₁ rises through zero with an ε₂ under 2, or under 5 if that zero is sharp. The strongest peak of energy loss can lie far higher. Over 8 eV ε₁ often grazes zero, so the plasmon can be many eV wide, and another zero could have counted. Its energy hasn't been tested against measurement."], "caution": "The crystal's structure or ground state is in some doubt; see the notes after the results.", "values": {"unscreened_plasma_energy_of_free_electrons_eV": 6.82, "lowest_plasmon_eV": 15.19, "interband_onset_eV": null, "reflectance_percent": {"450 nm": 51, "550 nm": 59, "633 nm": 60, "650 nm": 60}, "permittivity_at_633_nm": {"ε1": -6.9, "ε2": 17}, "interband_ε2": {"0.5 eV": 58, "0.75 eV": 25, "1 eV": 21, "1.25 eV": 16, "1.5 eV": 17, "2 eV": 16, "3 eV": 9.2, "5 eV": 7.4}, "plasmonic_quality_−ε1/ε2_at_633_nm": 0.41, "colour_CIELAB": {"L*": 81, "a*": -1, "b*": 8, "C*": 8}, "sunlight_absorbed_by_an_opaque_piece_percent": 33, "daylight_through_a_10_nm_film_percent": 30, "absorption_of_a_small_sphere_in_water_um2_per_um3": {"400 to 700 nm": 22, "700 to 1350 nm": 5.1}, "mean_interband_ε2_from_800_to_2500_nm": 23}, "structure": {"cell": {"a": 5.905}, "sites": [["Cu", "4a", 0, 0, 0], ["Cu", "4c", 0.25, 0.25, 0.25], ["Ir", "4b", 0.5, 0.5, 0.5], ["Ga", "4d", 0.75, 0.75, 0.75]], "relaxed_in": "r²SCAN", "starting_structure": "a calculated one from the Open Quantum Materials Database"}, "ground_state": {"method": "r²SCAN", "program": "dft", "energy_above_hull_meV_per_atom": 64, "magnetic_order": "none"}, "notes_on_the_results": {"notes": ["The mean ε₁ first rises through zero at 3.99 eV, but with an ε₂ of 6.6 that is too damped to count as a plasmon. The lowest zero that is sharp, or has little loss, is the plasmon at 15.19 eV.", "Up to 8 eV, the mean ε₂ of the transitions between bands has a local peak of 7.9 at 5.5 eV. It is already over 1 at 0.3 eV, the lowest energy that is looked at, so no onset is given. A clear window, in which it stays under 1 just above the plasmon, is looked for only where the plasmon lies under 5 eV.", "The absorption of a small sphere of it in water has no strong, clear peak between 0.5 and 5 eV, but rises to 48 μm² per μm³ by 5 eV. The sphere's plasmon needs ε₁ near −3.5 and a small ε₂.", "The remaining notes are on the crystal's structure and ground state.", "Another structure of this formula, one from Alexandria in space group P4/mmm, lies 49 meV per atom below the crystal."]}, "run_times": {"this_property": ["r²SCAN single point with independent-particle optics (4 atoms, 11×11×11 k-mesh, 59 bands, k·p interpolation between the k-points): 26 s on 4 vCPUs (AMD EPYC)."]}}